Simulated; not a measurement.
{"formula": "EuCoOSe", "space_group": "P6_3mc", "property": "Mössbauer parameters", "of": {"nucleus": "151Eu"}, "method": {"name": "r²SCAN", "program": "dft", "known_error": "In our tests its isomer shifts missed 26 measured ones by 1.3 mm/s on average, of a range of 14."}, "notes": ["The parameters are for atoms at rest. Velocities are for the γ ray of 21.54 keV. The coupling is eQVzz, for the ground level's tabulated quadrupole moment Q of +903 mb (Stone, IAEA, INDC(NDS)-0833, 2021).", "The isomer shift is against EuF₃, from the density at the nucleus by a straight line that is fitted to the measured shifts of 26 sites. It spreads the shifts of Eu(II) about half as widely again as they are measured. For Eu(III) it has held only in oxides and a fluoride. Beside Cl and Br, r²SCAN left that ion partly divalent, and its shift 4 mm/s too low. We haven't compared this nucleus's calculated couplings with measured ones.", "Spin–orbit coupling is left out, which can move the gradients at and beside Eu. In our tests it moved some heavy elements' by next to nothing, and Bi's in Bi₂Se₃ by over half.", "The gradients are those of the magnetic state, whose order, uneven filling of the orbitals or slight distortion can give a site a gradient or an asymmetry that the structure's symmetry forbids.", "In a metal, Eu that is really trivalent or of intermediate valence can come out too nearly divalent, with a shift that is several mm/s too low.", "The remaining notes are on the crystal's structure and ground state.", "r²SCAN can make the volume of a compound of divalent Eu 5% too small.", "r²SCAN can give a metal moments that are too large, or that the real one lacks, and can choose the wrong order."], "caution": "The crystal's structure or ground state is in some doubt; see the notes after the results.", "structure": {"cell": {"a": 3.963, "c": 11.01}, "sites": [["Eu", "2b", "1/3", "2/3", 0], ["Co", "2a", 0, 0, 0.2252], ["O", "2a", 0, 0, 0.0553], ["Se", "2b", "1/3", "2/3", 0.3013]], "relaxed_in": "r²SCAN", "starting_structure": "a calculated one from the Open Quantum Materials Database"}, "values": {"sites": {"Eu": {"isomer_shift_mm_per_s": -8.4, "quadrupole_coupling_mm_per_s": null}}}, "ground_state": {"method": "r²SCAN", "program": "dft", "energy_above_hull_meV_per_atom": 0, "magnetic_order": "ferrimagnetic"}, "notes_on_the_results": {"notes": ["At Eu the calculation gives a quadrupole coupling eQVzz of +22.42 mm/s, from Vzz = +17.8 along c and η = 0, with Vzz in 10²¹ V/m².", "No quadrupole coupling is given as a value, since the f shell isn't half full, and this calculation can't be relied on for which of its orbitals are filled.", "No hyperfine field is given, since in our tests at Eu and Gd its contact part was 3 to 8 times the whole measured field.", "The remaining notes are on the crystal's structure and ground state.", "r²SCAN puts europium's filled 4f states too high, which often closes a gap, and then makes its magnetic order unreliable. In that functional the crystal's electrons nearly fill whole bands, so the real one may well be a semiconductor."]}, "run_times": {"this_property": ["r²SCAN single point with electric field gradients, 2 runs (8 atoms, spin-polarised): 59 s (1,536 k-points) and 4.6 min (3,528 k-points) on 16 vCPUs."]}}